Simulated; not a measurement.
{"formula": "Ba6Ga5O", "space_group": "R-3c", "property": "surface energy and work function", "of": {"face": "(0 0 0 1)", "terminations": ["O, with Ga at 1.26 Å beneath it as cut", "Ga, with 3 Ba at 0.28 Å beneath it as cut"]}, "method": {"name": "r²SCAN on a slab", "program": "dft", "known_error": "In our r²SCAN tests on four faces of Fe and Ni, work functions were 0.25 to 1.0 eV too low, and Fe's mean surface energy matched measurement; other magnets' are untested."}, "notes": ["The slab was started in the crystal's magnetic order, and no other was tried at the face.", "The surface stress is rough: in our test on one face of a metal, it went from 0.8 to 1.9 N/m with the mesh and the thickness.", "The cut breaks 5.6 Ba–O (2.76 Å) bonds per nm², for the two new faces together.", "The slab's two sides differ, so its energy and stress are their means, and any pair of numbers is in the order of the terminations.", "The slab is bare and stoichiometric. A learned potential (PET-OMat) chose its cut and starting positions, from which r²SCAN relaxed it, with its middle held. A reconstruction may have been missed, and no other thickness was tried."], "caution": "The crystal's structure or ground state is in some doubt; see the notes after the results.", "values": {"mean_surface_energy_J_per_m2": 0.54, "work_function_eV": [2.85, 2.74], "mean_tensile_surface_stress_averaged_over_directions_N_per_m": -0.1, "outer_atoms_move_out_from_slab_middle_A": [{"O": -0.72}, {"Ga": -0.09}]}, "structure": {"cell": {"a": 7.883, "c": 41.599}, "sites": [["Ba", "36f", 0.0068, 0.4371, 0.2035], ["Ga", "12c", 0, 0, 0.1969], ["Ga", "18e", 0.7999, 0, 0.25], ["O", "6b", 0, 0, 0]], "relaxed_in": "r²SCAN", "starting_structure": "a guess, made by putting other elements into another crystal's structure, and relaxing or resizing it with learned potentials", "slab": {"atoms": 24, "thickness_A": 13.9, "surface_cell": {"a": 7.88, "b": 7.88, "gamma": 120.0}}}, "ground_state": {"method": "r²SCAN", "program": "dft", "energy_above_hull_meV_per_atom": 0, "magnetic_order": "ferromagnetic", "kind_of_order_is_decided_in_this_method": false}, "notes_on_the_results": {"notes": ["Another cut of this face gives 0.53 J/m².", "The remaining notes are on the crystal's structure and ground state.", "The magnetic order is undecided, since the lowest states are too close to rank with confidence. DFT often gives a metal weak moments that the real one lacks, so this one's may not be real."]}, "run_times": {"this_property": ["The learned potential PET-OMat, first guess at the structure, which DFT may not use (24 atoms): 9 s on 4 vCPUs (AMD EPYC).", "The learned potential PET-OMat, screening and relaxations of candidate slabs, 4 runs: from 59 s (at most 96 atoms, 1 face) to 5.7 min (at most 96 atoms, 12 faces) on 16 vCPUs, summing to 12 min.", "r²SCAN relaxation in a fixed cell, 6 runs (spin-polarised, cell with vacuum): from 84 s (24 atoms, 25 k-points, 4 steps) to 9.1 min (48 atoms, 15 k-points, 7 steps) on 16 vCPUs (AMD EPYC), summing to 35 min.", "r²SCAN relaxation in a fixed cell (96 atoms, 9 k-points, spin-polarised, cell with vacuum, 10 steps): 19 min on 32 vCPUs (AMD EPYC).", "r²SCAN single point, 12 runs (spin-polarised): from 83 s (24 atoms, 49 k-points, cell with vacuum) to 20 min (96 atoms, 16 k-points, cell with vacuum) on 16 vCPUs (AMD EPYC), summing to 84 min.", "Together these used 45 vCPU-hours.", "These runs were for 7 cuts of its faces together."]}}